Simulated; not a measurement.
{"formula": "Mg14ZnSi", "space_group": "P-6m2", "property": "optical response and colour of a metal", "method": {"name": "r²SCAN", "program": "dft", "known_error": "In our tests on 21 metals, its reflectance near 633 nm missed the measured one by 4 percentage points in the median, but by 19 to 28 in copper, TiN and AuAl₂, and in an earlier test by 38 in VN."}, "notes": ["The spectrum is that of independent particles, without local fields or spin–orbit coupling. The free electrons' damping isn't calculated, but taken as 0.1 eV. The transitions between bands are smeared by 0.1 eV, and their lifetimes, which would smooth peaks and dips, are left out.", "A reflectance is a flat surface's at normal incidence, and the colour is that of its mirror reflection in daylight. They and ε are means over polarisations. The film is free-standing and has that mean ε, and the sunlight is AM1.5G. The sphere is far smaller than the wavelength, and a value for a range is a mean over photon energy.", "The lowest plasmon is taken as the first energy at which ε₁ rises through zero with an ε₂ under 2, or under 5 if that zero is sharp. The strongest peak of energy loss can lie far higher. Over 8 eV ε₁ often grazes zero, so the plasmon can be many eV wide, and another zero could have counted. Its energy hasn't been tested against measurement."], "caution": "The crystal's structure or ground state is in some doubt; see the notes after the results.", "structure": {"cell": {"a": 6.219, "c": 10.08}, "sites": [["Mg", "2g", 0, 0, 0.2497], ["Mg", "3j", 0.8334, 0.1666, 0], ["Mg", "3k", 0.8344, 0.1656, 0.5], ["Mg", "6n", 0.4969, 0.5031, 0.2512], ["Zn", "1c", "1/3", "2/3", 0], ["Si", "1d", "1/3", "2/3", 0.5]], "relaxed_in": "r²SCAN", "starting_structure": "a calculated one from the Alexandria database"}, "values": {"unscreened_plasma_energy_of_free_electrons_eV": 5.07, "least_unscreened_plasma_energy_over_polarisations_eV": 4.85, "polarisation_of_plasmon_and_onset": "along c", "lowest_plasmon_eV": 11.52, "interband_onset_eV": null, "reflectance_percent": {"450 nm": 87, "550 nm": 87, "633 nm": 86, "650 nm": 86}, "permittivity_at_633_nm": {"ε1": -34, "ε2": 17}, "interband_ε2": {"0.5 eV": 164, "0.75 eV": 112, "1 eV": 74, "1.25 eV": 58, "1.5 eV": 37, "2 eV": 16, "3 eV": 4.1, "5 eV": 0.76}, "plasmonic_quality_−ε1/ε2_at_633_nm": 2.0, "colour_CIELAB": {"L*": 95, "a*": 0, "b*": 0, "C*": 0}, "sunlight_absorbed_by_an_opaque_piece_percent": 14, "daylight_through_a_10_nm_film_percent": 18, "width_of_hyperbolic_range_eV": 0.0, "absorption_of_a_small_sphere_in_water_um2_per_um3": {"400 to 700 nm": 5.4, "700 to 1350 nm": 1.5}, "mean_interband_ε2_from_800_to_2500_nm": 83}, "ground_state": {"method": "r²SCAN", "program": "dft", "energy_above_hull_meV_per_atom": 84, "magnetic_order": "none"}, "notes_on_the_results": {"notes": ["The free electrons' plasma energy is 5.07 eV (4.9 across c and 5.5 along c). The plasmon is given for light polarised along c, where the crystal conducts best. With the transitions between bands, the lowest plasmon lies at 11.52 eV, where that polarisation's ε₁ rises through zero and ε₂, with the free electrons' part, is 0.09.", "For light polarised along c, the ε₂ of the transitions between bands is already over 1 at 0.3 eV, the lowest energy that is looked at, so no onset is given. But it falls under 1 higher up. Counting only energies below 5 eV, it stays there longest from 4.51 eV, and that stretch lasts up to 20 eV, as far as is looked. A clear window, in which it stays under 1 just above the plasmon, is looked for only where the plasmon lies under 5 eV.", "At 633 nm, depending on the polarisation, it reflects 85% across c and 88% along c, a contrast of 3 points.", "The absorption of a small sphere of it in water has no strong, clear peak between 0.5 and 5 eV, but rises to 215 μm² per μm³ by 5 eV. The sphere's plasmon needs ε₁ near −3.5 and a small ε₂.", "The remaining notes are on the crystal's structure and ground state.", "Learned potentials relaxed some other structures of this formula and put them higher, and DFT didn't calculate them, so one may still be lower."]}, "run_times": {"this_property": ["r²SCAN single point with independent-particle optics (16 atoms, 245 k-points, 180 bands, k·p interpolation between the k-points): 3.5 min on 4 vCPUs (Intel Xeon)."]}}